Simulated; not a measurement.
{"formula": "CaMoF5", "space_group": "P2_1/c", "property": "magnetic ground state among collinear orders", "method": {"name": "r²SCAN+U (U = 2.7 eV on Mo)", "program": "dft", "known_error": "On oxides and halides with a U in our tests, it told rightly whether a magnet has a net moment or is an antiferromagnet in 158 of 184, missed measured ordered moments by 0.3 μB on average, and gave an order to 10 of 11 that really have none. Its competing phases and elements may have used any of our builds. Put on one zero, their energies agreed within 0.13 meV per atom in nine of ten, but about one magnetic run in fifty ended in another state."}, "notes": ["The moments are spins alone, and a site's is that within a sphere whose radius is about 0.4 of its atom's shortest bond. That holds only a third to three quarters of a 4d or 5d ion's spin.", "A label such as F3 counts that element's sites, in the structure's order.", "The gap in r²SCAN+U may be too narrow, but a U on Mo or W can also open a gap in a crystal that is really a metal."], "caution": "Some of these results are doubtful; see the notes after them.", "structure": {"cell": {"a": 5.531, "b": 10.665, "c": 7.755, "beta": 109.42}, "sites": [["Ca", "4e", 0.0313, 0.0172, 0.2538], ["Mo", "4e", 0.3914, 0.2452, 0.6015], ["F", "4e", 0.0907, 0.1167, 0.5547], ["F", "4e", 0.1436, 0.1058, -0.0009], ["F", "4e", 0.3019, 0.6413, 0.3561], ["F", "4e", 0.3636, 0.1803, 0.343], ["F", "4e", 0.3776, 0.5974, 0.7959]], "relaxed_in": "r²SCAN+U (U = 2.7 eV on Mo)", "starting_structure": "a calculated one from the Alexandria database"}, "values": {"magnetic_order": "ferromagnetic", "kind_of_order_is_decided_in_this_method": false, "net_moment_μB_per_formula_unit": 3.0, "magnetisation_T": 0.32, "site_moments_μB": {"Mo": 1.69, "F3": 0.04, "F4": 0.04, "F5": 0.04}, "list_of_orders": [{"order": "parallel spins", "energy_meV_per_magnetic_atom": 0}, {"order": "spins opposed in none of the Mo–Mo pairs at 3.88 Å, none at 5.53 Å and half at 5.70 Å", "energy_meV_per_magnetic_atom": 0.1}, {"order": "spins opposed in none of the Mo–Mo pairs at 3.88 Å, none at 5.53 Å and all at 5.70 Å", "energy_meV_per_magnetic_atom": 0.1}, {"order": "spins opposed in none of the Mo–Mo pairs at 3.88 Å, all at 5.53 Å and none at 5.70 Å", "energy_meV_per_magnetic_atom": 0.2}, {"order": "spins opposed in all of the Mo–Mo pairs at 3.88 Å, none at 5.53 Å and all at 5.70 Å", "energy_meV_per_magnetic_atom": 2.1}]}, "ground_state": {"method": "r²SCAN+U", "program": "dft", "energy_above_hull_meV_per_atom": 37}, "notes_on_the_results": {"notes": ["By their coarse meshes of k-points, the list's energies can be several meV off.", "Another structure of this formula, one from the Materials Project in space group C2/c, lies 5 meV per atom below the crystal.", "The magnetic order is undecided, since the lowest states are too close to rank with confidence. One of them has opposed spins and no net moment, and the values are for another.", "This is the lowest state found from 16 collinear starts. The list's distances and energies, per Mo, are from rougher runs with fewer k-points, on the structure relaxed from parallel spins. The gap depends on the order: in r²SCAN+U and on the same k-points, another state, with opposed spins and no net moment, has a gap that is 0.09 eV wider. In the rougher runs, an opposed order at +2.1 meV per Mo has a gap in r²SCAN+U that is 0.31 eV wider than parallel spins'. The list leaves out further states, from +0.2 up."]}}